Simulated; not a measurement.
{"formula": "ScZrAg4", "space_group": "P4/mmm", "property": "relaxed structure and formation energy", "method": {"name": "r²SCAN", "program": "dft", "known_error": "On alloys and other crystals with few anions or none in our tests, it missed measured formation enthalpies by 0.05 eV per atom and volumes by 1.5% on average. Its competing phases and elements may have used any of our builds. Put on one zero, their energies agreed within 0.13 meV per atom in nine of ten, but about one magnetic run in fifty ended in another state."}, "notes": ["A learned potential took the relaxation's first steps, and DFT finished it. No distortion of lower symmetry was looked for, except any that an order of spins or orbitals brings, so the crystal may be unstable against one.", "The hull is built from a list of measured and predicted phases of these elements, in the same method. Most of those were relaxed by a learned potential and then loosely by DFT, which in a few left the potential's cell as it was.", "In our tests the cohesive energies of 22 transition metals missed by 0.4 eV per atom on average, and a compound carries its elements' errors in proportion.", "The states at the Fermi level are averaged over about 0.1 eV.", "A label such as Ag1 counts that element's sites, in the structure's order.", "The formation energy is relative to hcp Sc (ferromagnetic in r²SCAN, unlike the real metal; the moments lower that metal by about 40 meV per Sc atom), ω-Zr (lower in r²SCAN than its usual form) and fcc Ag.", "Our list of phases has no other structure of this formula, so none was compared.", "r²SCAN can give a metal moments that are too large, or that the real one lacks, and can choose the wrong order."], "caution": "Some of these results are doubtful; see the notes after them.", "structure": {"cell": {"a": 3.539, "c": 8.961}, "sites": [["Sc", "1a", 0, 0, 0], ["Zr", "1d", 0.5, 0.5, 0.5], ["Ag", "2g", 0, 0, 0.3269], ["Ag", "2h", 0.5, 0.5, 0.1662]], "relaxed_in": "r²SCAN", "before_relaxation": {"source": "a calculated one from the Open Quantum Materials Database", "space_group": "P4/mmm", "cell": {"a": 3.558, "c": 8.979}, "sites": [["Sc", "1a", 0, 0, 0], ["Zr", "1d", 0.5, 0.5, 0.5], ["Ag", "2g", 0, 0, 0.3284], ["Ag", "2h", 0.5, 0.5, 0.1654]]}}, "values": {"formation_energy_eV_per_atom": -0.176, "energy_above_hull_meV_per_atom": 16, "cohesive_energy_eV_per_atom": 3.71, "band_gap_eV": 0.0, "states_at_fermi_level_per_eV_per_atom": 0.3, "unenhanced_sommerfeld_coefficient_mJ_per_K2_per_mol_of_atoms": 0.71, "density_g_per_cm3": 8.4, "volume_Å3_per_atom": 18.71, "magnetic_order": "antiferromagnetic", "kind_of_order_is_decided_in_this_method": false, "net_moment_μB_per_formula_unit": 0.0, "dimensions_of_bonding": 3, "is_polar": false, "nearest_neighbours_Å": {"Ag–Ag": 2.89, "Sc–Ag": 2.91, "Zr–Ag": 2.94}, "neighbours": {"Sc": "10 Ag (8 at 2.91 and 2 at 2.93 Å) and 4 Sc at 3.54 Å", "Zr": "10 Ag (8 at 2.94 and 2 at 2.99 Å) and 4 Zr at 3.54 Å", "Ag1": "5 Ag (4 at 2.89 and 1 at 3.10 Å), 1 Sc at 2.93 Å and 4 Zr at 2.94 Å", "Ag2": "5 Ag (4 at 2.89 and 1 at 2.98 Å), 4 Sc at 2.91 Å and 1 Zr at 2.99 Å"}, "lowest_mixture_of_other_formulas": [{"formula": "ScAg4", "space_group": "I4/m", "share_of_atoms": 0.417, "formation_energy_eV_per_atom": -0.187, "structure_is_from": "the Materials Project"}, {"formula": "ZrAg", "space_group": "P4/nmm", "share_of_atoms": 0.333, "formation_energy_eV_per_atom": -0.123, "structure_is_from": "the Materials Project"}, {"formula": "ScAg2", "space_group": "I4/mmm", "share_of_atoms": 0.25, "formation_energy_eV_per_atom": -0.292, "structure_is_from": "the Materials Project"}], "energy_above_that_mixture_meV_per_atom": 16}, "notes_on_the_results": {"notes": ["The magnetic order is undecided, since the lowest states are too close to rank with confidence.", "Its electrons could fill whole bands, but these overlap the next by at least 1.59 eV."]}, "run_times": {"relaxation_and_ground_state": ["The learned potential PET-MAD, first guess at the structure, which DFT may not use (6 atoms): 12 s on 4 vCPUs (AMD EPYC).", "r²SCAN single point, 13 runs: from 6 s (6 atoms, 294 k-points, light settings) to 29 s (12 atoms, 144 k-points, spin-polarised, light settings) on 4 vCPUs (AMD EPYC), summing to 3.1 min.", "r²SCAN single point, 2 runs (spin-polarised): 16 s (24 atoms, 81 k-points, light settings) and 25 s (12 atoms, 392 k-points) on 16 vCPUs (AMD EPYC).", "r²SCAN relaxation, 3 runs (spin-polarised): from 10 s (6 atoms, 384 k-points, 5 steps) to 28 s (12 atoms, 392 k-points, 4 steps) on 16 vCPUs (AMD EPYC), summing to 50 s.", "r²SCAN single point with band energies (12 atoms, 392 k-points, bands at 124 k-points, spin-polarised): 26 s on 16 vCPUs (AMD EPYC).", "Together these used 44 vCPU-minutes."]}}